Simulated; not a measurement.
{"formula": "CeAuSn", "space_group": "P6_3mc", "property": "Mössbauer parameters", "of": {"nucleus": "119Sn"}, "method": {"name": "r²SCAN", "program": "dft", "known_error": "In our tests its isomer shifts missed 27 measured ones by 0.12 mm/s on average, and its splittings were typically a quarter off, and too large for tin(II)."}, "notes": ["The parameters are for atoms at rest. Velocities are for the γ ray of 23.87 keV. The splitting has the sign of eQVzz, for the excited level's tabulated quadrupole moment Q of −132 mb (Stone, IAEA, INDC(NDS)-0833, 2021).", "The hyperfine field rests on the calculated magnetic order, leaves out its orbital and dipolar parts, and isn't given as a value. At Sb in Pd₂MnSb it was 15% too large (Phys. Rev. C 13, OSTI 7362589).", "The isomer shift is against CaSnO₃ or SnO₂, from the density at the nucleus by a straight line that is fitted to the measured shifts of 27 sites. How well it ranks similar crystals hasn't been tested.", "Spin–orbit coupling is left out, which can move the gradients at and beside Ce, Au and Sn. In our tests it moved some heavy elements' by next to nothing, and Bi's in Bi₂Se₃ by over half.", "The gradients are those of the magnetic state, whose order, uneven filling of the orbitals or slight distortion can give a site a gradient or an asymmetry that the structure's symmetry forbids.", "The remaining notes are on the crystal's structure and ground state.", "r²SCAN leaves the 4f electron of trivalent Ce at the Fermi level, which can make an insulator a metal. A partly filled 4f shell has several states in r²SCAN, and a calculation can end in one that is up to 0.1 eV per atom above the lowest.", "The ground state's two gaps alone don't show whether spin–orbit coupling has inverted the bands.", "In our tests on intermetallic compounds and pnictides of trivalent Ce, HSE06 closed so narrow a gap in about half, and widened it in most others. So the gap in r²SCAN can be too wide as well as too narrow, and the crystal may be a metal.", "r²SCAN can choose the wrong magnetic order, or give one to a crystal that really has none."], "caution": "The crystal's structure or ground state is in some doubt; see the notes after the results.", "values": {"sites": {"Sn": {"isomer_shift_mm_per_s": 1.85, "quadrupole_splitting_mm_per_s": -0.47, "Vzz_1e21_V_per_m2": 5.72, "asymmetry": 0.0, "Vzz_axis": "along c", "contact_hyperfine_field_T": null}}}, "structure": {"cell": {"a": 4.76, "c": 7.773}, "sites": [["Ce", "2a", 0, 0, 0], ["Au", "2b", "1/3", "2/3", 0.1907], ["Sn", "2b", "1/3", "2/3", 0.7768]], "relaxed_in": "r²SCAN", "starting_structure": "a measured one from the Crystallography Open Database"}, "ground_state": {"method": "r²SCAN", "program": "dft", "energy_above_hull_meV_per_atom": 0, "magnetic_order": "antiferromagnetic", "kind_of_order_is_decided_in_this_method": false}, "notes_on_the_results": {"notes": ["At Sn the calculation gives a contact hyperfine field of size 1.5 T.", "By Löwdin's projections, Sn's valence shell holds 1.43 s and 3.17 p electrons, of which the p orbital along the axis of Vzz holds 1.02 electrons, and the two across it 1.08 each on average. These counts move charge from anions to cations, so they compare only between sites with like neighbours, and to about 0.03 electron. In our tests an imbalance of under 0.2 electron followed the gradient poorly. In a few test crystals an s electron was worth about +3.6 mm/s of shift, and a p electron −0.4.", "The remaining notes are on the crystal's structure and ground state.", "The magnetic order is undecided, since the states that were compared may fill their orbitals differently."]}, "run_times": {"this_property": ["r²SCAN single point with electric field gradients (12 atoms, 128 k-points, spin-polarised): 4.7 min on 4 vCPUs (AMD EPYC).", "r²SCAN single point (12 atoms, 128 k-points, spin-polarised): 4.8 min on 4 vCPUs (AMD EPYC).", "Together these used 38 vCPU-minutes."]}}